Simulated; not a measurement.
{"formula": "Y3CuSiS7", "space_group": "P6_3", "property": "Seebeck coefficient against doping and temperature", "of": {"carriers": "electrons"}, "method": {"name": "Boltzmann equation at a constant relaxation time, on r²SCAN's bands with spin–orbit coupling", "program": "The DFT code and BoltzTraP2 26.3.1", "known_error": "In our only tests with gaps over 1 eV in r²SCAN, on three oxides and TiCoSb, whose gaps reach 2.2 eV, it fell short of all 14 measured coefficients, typically by a third. Our checks add no k-points between the lines that a note describes, so a value can occasionally be off by several times what they show, above all where many bands cross near an edge, as in a supercell."}, "notes": ["Each mass is that of one parabolic band with as many electrons and the same conductivity or Seebeck coefficient.", "The values without an axis are for grains of all orientations side by side.", "While one sign of carrier conducts, the coefficient depends on how the relaxation time changes with energy, and not on its length. The second set of values has scattering in proportion to the density of states, which in doped crystals missed measurements by more, nearly always falling short, and sometimes had the wrong sign.", "The highest power factor is sought among the dopings of 10¹⁷ to 10²¹ per cm³ that give the coefficient the carriers' own sign, and leave the Fermi level within 0.5 eV of the gap.", "Doping only moves the Fermi level in the static crystal's bands, which is crude at 10²¹ per cm³. Phonon drag and polarons are left out, and whether the crystal can be so doped or so heated isn't calculated.", "The remaining notes are on the crystal's structure and ground state.", "r²SCAN puts Cu's and Ag's filled d levels too high, so such a compound's gap is typically 0.6 to 1.1 eV too narrow, and can close."], "values": {"net_doping_per_cm3": [1e+18, 1e+19, 1e+20, 1e+21], "seebeck_coefficient_microvolt_per_K": {"300 K": [-524, -328, -148, -20], "600 K": [-606, -408, -214, -41], "900 K": [-644, -446, -249, -62]}, "seebeck_coefficient_with_scattering_by_density_of_states_microvolt_per_K": {"300 K": [-470, -275, -107, -22], "600 K": [-570, -373, -188, -43], "900 K": [-622, -425, -232, -56]}, "seebeck_coefficient_by_axis_microvolt_per_K": {"a": {"300 K": [-516, -319, -138, -12], "600 K": [-592, -394, -200, -28], "900 K": [-629, -430, -233, -47]}, "c": {"300 K": [-538, -342, -163, -26], "600 K": [-623, -425, -230, -51], "900 K": [-660, -462, -264, -73]}}, "conductivity_over_relaxation_time_1e18_per_ohm_m_s": {"300 K": [0.032, 0.32, 3.0, 20], "600 K": [0.028, 0.28, 2.7, 20], "900 K": [0.025, 0.25, 2.4, 18]}, "conductivity_over_relaxation_time_by_axis_1e18_per_ohm_m_s": {"a": {"300 K": [0.029, 0.29, 2.6, 13], "600 K": [0.023, 0.23, 2.1, 12], "900 K": [0.019, 0.19, 1.8, 12]}, "c": {"300 K": [0.038, 0.38, 3.8, 35], "600 K": [0.038, 0.38, 3.7, 34], "900 K": [0.036, 0.36, 3.6, 32]}}, "undoped_seebeck_coefficient_microvolt_per_K": {"900 K": -786}, "undoped_seebeck_coefficient_with_scattering_by_density_of_states_microvolt_per_K": {"900 K": -1053}, "undoped_seebeck_coefficient_by_axis_microvolt_per_K": {"a": {"900 K": -566}, "c": {"900 K": -1074}}, "undoped_conductivity_over_relaxation_time_1e18_per_ohm_m_s": {"900 K": 2.3e-05}, "undoped_conductivity_over_relaxation_time_by_axis_1e18_per_ohm_m_s": {"a": {"900 K": 2e-05}, "c": {"900 K": 3e-05}}, "undoped_carriers_of_each_sign_per_cm3": {"900 K": 760000000000000.0}, "fermi_level_above_the_conduction_band_bottom_eV": {"300 K": [-0.09, -0.03, 0.05, 0.27], "600 K": [-0.24, -0.12, 0.01, 0.27], "900 K": [-0.41, -0.23, -0.04, 0.26]}, "conductivity_mass_in_electron_masses": {"300 K": [0.88, 0.88, 0.94, 1.4], "600 K": [1.0, 1.0, 1.1, 1.4], "900 K": [1.1, 1.1, 1.2, 1.5]}, "seebeck_mass_in_electron_masses": {"300 K": [1.3, 1.3, 1.3, 0.66], "600 K": [1.2, 1.2, 1.2, 0.69], "900 K": [1.1, 1.1, 1.0, 0.71]}, "highest_power_factor_over_relaxation_time_1e10_W_per_m_K2_s": {"300 K": 6.6, "600 K": 13, "900 K": 17}, "doping_at_that_power_factor_per_cm3": {"300 K": 1e+20, "600 K": 2e+20, "900 K": 2e+20}, "seebeck_coefficient_at_that_power_factor_microvolt_per_K": {"300 K": -146, "600 K": -171, "900 K": -178}, "gap_of_these_bands_eV": 2.05}, "structure": {"cell": {"a": 9.887, "c": 5.704}, "sites": [["Y", "6c", 0.1291, 0.3574, 0], ["Cu", "2a", 0, 0, 0.4558], ["Si", "2b", "1/3", "2/3", 0.5892], ["S", "2b", "1/3", "2/3", 0.2209], ["S", "6c", 0.0941, 0.2565, 0.4713], ["S", "6c", 0.1072, 0.5835, 0.7375]], "relaxed_in": "r²SCAN", "starting_structure": "a calculated one from the Materials Project"}, "ground_state": {"method": "r²SCAN", "program": "dft", "energy_above_hull_meV_per_atom": 0, "magnetic_order": "none"}, "notes_on_the_results": {"notes": ["The bands have a gap of 2.05 eV, against a gap of 2.06 eV without spin–orbit coupling.", "Within 0.3 eV of their bottom, the conduction bands have minima at K (2 valleys). Valleys with a barrier of under 15 meV between them count as one. Where two bands cross, the interpolation can make the crossing look like a valley.", "The sums count the calculated bands' states within 1.2 eV of the band edges, with BoltzTraP2's limit on the Fermi function's argument (fd._FD_XMAX) set to 60. For the second set, our script finds the mean squared velocity at each energy in bins of 0.005 meV, on up to eight randomly shifted k-meshes.", "BoltzTraP2 interpolated the bands from 292 k-points that symmetry leaves distinct, and misses further points near the edges by about 3 meV. The crystal's lattice planes lie up to 8.6 Å apart, so each k-point near a band edge was put on a line of 16 across the zone, at right angles to those planes. As a check, the sums were repeated with lines of half as many, with other random shifts. That changes the given tables of Seebeck coefficients and conductivities by 2% or less, with a coefficient's size taken as at least 86 μV/K and at most 500.", "The undoped values hang on the gap, and the coefficient above all on the assumption that electrons and holes have the same relaxation time. At 900 K they hold only for a perfect crystal, since a real one's defects can outnumber so few carriers. At 300 and 600 K so few carriers cross the gap that they aren't given."]}, "run_times": {"this_property": ["r²SCAN+SOC single point with band energies, 2 runs (24 atoms, 36 k-points): 34 s (bands at 16 k-points) and 1.8 min (bands at 83 k-points) on 16 vCPUs (AMD EPYC).", "r²SCAN+SOC single point with band energies, 2 runs (24 atoms, 36 k-points): 5.6 min (bands at 119 k-points) and 12 min (bands at 120 k-points) on 16 vCPUs (Intel Xeon).", "BoltzTraP2, band interpolation and Boltzmann transport, 2 runs (24 atoms, 34 bands): 21 s (92 irreducible k-points) and 27 s (292 irreducible k-points) on 4 vCPUs (AMD EPYC).", "BoltzTraP2, band interpolation and search for valleys (24 atoms, 34 bands, 59 irreducible k-points): 3 s on 4 vCPUs (AMD EPYC).", "Together these used 5.4 vCPU-hours."]}}